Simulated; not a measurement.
{"formula": "AgZn2Ga8", "space_group": "P-1", "property": "plasma frequency and Fermi velocity", "method": {"name": "r²SCAN", "program": "The DFT code and BoltzTraP2 26.3.1", "known_error": "In our tests on 28 metals, its plasma frequencies missed the measured ones by 13% in the median and were mostly too high, most of all in the magnets Fe and FeSn, at 1.7 and 2.6 times the measured."}, "notes": ["BoltzTraP2 interpolated the bands from 12938 irreducible k-points. The sums over the Fermi surface are at 300 K, without spin–orbit coupling. The plasma frequency is Drude's, unscreened. All electrons are taken to have one mean free path λ, which isn't calculated. Correlations that make electrons heavier are left out."], "caution": "The crystal's structure or ground state is in some doubt; see the notes after the results.", "values": {"plasma_frequency_eV": 7.25, "rms_fermi_velocity_1e5_m_per_s": 10.8, "resistivity_times_mean_free_path_1e-16_ohm_m2": 10.8, "lowest_plasma_frequency_eV": 6.34, "highest_plasma_frequency_eV": 8.29, "resistivity_times_mean_free_path_along_best_axis_1e-16_ohm_m2": 8.56, "resistivity_times_mean_free_path_along_worst_axis_1e-16_ohm_m2": 13.5}, "structure": {"cell": {"a": 4.115, "b": 6.203, "c": 8.334, "alpha": 108.34, "beta": 96.01, "gamma": 102.86}, "sites": [["Ag", "1a", 0, 0, 0], ["Zn", "2i", 0.3002, 0.1565, 0.5189], ["Ga", "2i", 0.0722, 0.7374, 0.2277], ["Ga", "2i", 0.3003, 0.4095, 0.3208], ["Ga", "2i", 0.2968, 0.9062, 0.7205], ["Ga", "2i", 0.395, 0.6722, 0.9566]], "relaxed_in": "r²SCAN", "starting_structure": "a calculated one from the Alexandria database"}, "ground_state": {"method": "r²SCAN", "program": "dft", "energy_above_hull_meV_per_atom": 99, "magnetic_order": "none"}, "notes_on_the_results": {"notes": ["The plasma frequency is 8.29 eV at 32° from the normal to the bc plane, 6.99 at 9° from [110] and 6.34 at 11° from [011], with a root mean square of 7.25. On their own k-mesh, these sums have 0.30 states per eV and atom at the Fermi level.", "The resistivity times λ is 8.56 × 10⁻¹⁶ Ω m² at 28° from the normal to the bc plane, 11.6 at 16° from [110] and 13.5 at 7° from [011], with a harmonic mean of 10.8.", "The remaining notes are on the crystal's structure and ground state.", "The crystal's relaxation moved far from the starting structure.", "Started from a learned potential's guess instead, DFT relaxes the crystal into another form, with space group P-1 and 18.10 Å³ per atom, which is 10 meV per atom lower, and which the energy above the hull doesn't count."]}, "run_times": {"this_property": ["r²SCAN single point with band energies, 17 runs (11 atoms, 264 k-points): from 16 s (bands at 211 k-points) to 60 s (bands at 1,849 k-points) on 16 vCPUs (AMD EPYC), summing to 11 min.", "BoltzTraP2, band interpolation and Boltzmann transport, 3 runs (11 atoms, 7 bands): from 17 s (596 irreducible k-points) to 26 s (1,542 irreducible k-points) on 4 vCPUs (AMD EPYC), summing to 62 s.", "BoltzTraP2, band interpolation and Boltzmann transport, 2 runs (11 atoms, 7 bands): 50 s (4,578 irreducible k-points) and 8.8 min (12,938 irreducible k-points) on 32 vCPUs.", "Together these used 8.2 vCPU-hours."]}}